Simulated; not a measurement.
{"formula": "HfZrO4", "space_group": "Cmmm", "property": "point defect", "of": {"defect": "Ti on Zr's site"}, "method": {"name": "DD-RSH-CAM supercell at one k-point, with the atoms relaxed from where r²SCAN left them after a search in PBEsol, and corrected for its size, with r²SCAN's changes of energy in a larger supercell of 144 atoms", "program": "Our DFT code for the hybrid's energies, with VASP 6.6.1 for the search and the defect's orbitals, our DFT code for the band gap and the permittivities, and pydefect 0.10.1 for the correction", "known_error": "Only four levels of V to Ni in semiconductors were checked, which were 0.5 eV from measured ones on average and up to 1.2; those tests had no larger supercell and no relaxation in the hybrid. This method failed a later check on 3d metals on a host atom's site, though it would have passed without the cases in Ge. It missed 4 of 13 measured levels, and we allowed at most a fifth. With each missed one put at a band edge, it was off by 27% of the gap on average, and a guess of mid-gap by 28%. That leaves out 32 more, which it hadn't settled or hadn't been run for. Of the 8 in hosts other than Ge it missed 1, and was off by 19%, against that guess's 23%. Those checks against measurement, and any on this hybrid's levels in the notes, took its energies from VASP, and weren't repeated with our DFT code's, which are used here."}, "notes": ["Charges from +2 to −2 were calculated, in a supercell of 72 atoms whose images lie 9.7 Å apart. There, at one mean-value k-point, away from Γ, VASP relaxed 23 defect structures with PBEsol, and then, with r²SCAN, the best at each charge that the defect held. A relaxation stops, often at its first step in the second functional, once it is predicted to gain under 4 meV more in the first or 8 meV in the second, and that gain is counted. One that runs out of steps may have up to 50 meV left. The size correction (after Kumagai and Oba) uses a static permittivity of 27 to 32 by axis.", "Where Ti has a partly filled d or f shell, its levels are less sure, since its starting structures and spins come from semilocal functionals, and a hybrid too can misplace such a shell.", "Each charge's spin was chosen at a k-point that splits degenerate levels, and in PBEsol unless another came close there, so a higher one may be the true one. An electron that might trap itself beside it wasn't sought. This Ti has no valence electron left to give once the defect's charge is 0, so at +2 the further holes are on the host's atoms. Only the nearest neighbours are listed, so longer bonds may be left out.", "The remaining notes are on the crystal's structure and ground state.", "The gap in r²SCAN is typically 20 to 30% too narrow, by our tests."], "caution": "Some of these results are doubtful; see the notes after them.", "values": {"host_band_gap_eV": 6.47, "stable_charges": [2, 1, 0, -1, -2], "transition_levels": [{"charges": "+2/+1", "above_valence_band_eV": 1.1, "below_conduction_band_eV": 5.36}, {"charges": "+1/0", "above_valence_band_eV": 1.49, "below_conduction_band_eV": 4.97}, {"charges": "0/-1", "above_valence_band_eV": 4.01, "below_conduction_band_eV": 2.45}, {"charges": "-1/-2", "above_valence_band_eV": 5.86, "below_conduction_band_eV": 0.61}]}, "structure": {"cell": {"a": 6.856, "b": 6.871, "c": 3.238}, "sites": [["Hf", "2a", 0, 0, 0], ["Zr", "2c", 0.5, 0, 0.5], ["O", "4g", 0.3043, 0, 0], ["O", "4j", 0, 0.1935, 0.5]], "relaxed_in": "r²SCAN", "starting_structure": "a calculated one from the Materials Project"}, "ground_state": {"method": "r²SCAN", "program": "our DFT code", "energy_above_hull_meV_per_atom": 52, "magnetic_order": "none"}, "notes_on_the_results": {"notes": ["VASP then relaxed the perfect cell and five of the defect's structures in DD-RSH-CAM, on the same lattice. The perfect cell's atoms moved by up to 0.02 Å, which gained 0.13 eV, and the defect's structures were given the same moves beforehand. The valence-band top is the perfect cell's highest level, moved by r²SCAN's step from its k-point to the true top. The gap of 6.47 eV is DD-RSH-CAM's by our DFT code on r²SCAN's structure, plus the 0.02 eV by which relaxing widened it at the cell's k-point. These values leave out spin–orbit coupling, which hardly changes the ground state's gap. DD-RSH-CAM's share of exact exchange falls from 100% at short range to 22% at long range, which is the inverse of the crystal's electronic permittivity, and is half way between at 0.3 Å. Where a band edge is made of d levels whose shell isn't full, DD-RSH-CAM's gap can be far too wide: by 1 to 3 eV in the monoxides from MnO to NiO (Liu et al., 2020, J. Phys.: Condens. Matter 32, 015502). In our tests it is 0.7 eV too wide in TiO₂, whose shell is empty, and in LiCoO₂, whose cobalt has no moment, it is 6.5 eV where HSE06 gives 4.2. Our DFT code then relaxed each of VASP's DD-RSH-CAM supercells further, with its own PAW files, starting from VASP's spins, and sought no other spin. The hybrid's structures, energies and forces, the potentials for its size corrections and the perfect cell's moves, gain and levels are all our DFT code's. VASP's runs give only the shapes and heights of the defect's orbitals, which decide whether a state counts, and the atoms' shares of the spin.", "With r²SCAN, VASP also relaxed the states that are stable or nearly so in a larger supercell, of 144 atoms whose images lie 13.7 Å apart, and corrected them likewise. That changed their energies by +0.07 eV at +2, −0.04 eV at +1, −0.03 eV at 0, −0.05 eV at −1 and −0.06 eV at −2. DD-RSH-CAM wasn't run in that cell, and its energies at those charges are given the same changes.", "As the Fermi level rises through the gap, the defect's charge goes from +2 to +1, then 0, then −1, then −2. (+2/+1) lies 1.10 eV above the valence-band top and 5.36 eV below the conduction-band bottom. (+1/0) lies 1.49 eV above the valence-band top and 4.97 eV below the conduction-band bottom. (0/−1) lies 4.01 eV above the valence-band top and 2.45 eV below the conduction-band bottom. (−1/−2) lies 5.86 eV above the valence-band top and 0.61 eV below the conduction-band bottom.", "Counting from the valence-band top, the study from r²SCAN's energies, in HSE06's gap of 5.3 eV, has (+2/+1) unsettled at 0.02 eV; (+1/0) at 0.60 eV; (0/−1) at 3.84 eV; (−1/−2) at 4.90 eV. That puts (+1/0) 4.69 eV, (0/−1) 1.45 eV and (−1/−2) 0.40 eV below HSE06's conduction-band bottom. That study's energy at a charge of +1 isn't plain r²SCAN's, whose self-interaction tends to spread a carrier. The trapped hole's energy is taken from its orbital, as calculated in the same structure without that carrier.", "At a charge of 0, it has 6 O at 1.96 to 2.05 Å, where Zr had 6 O at 2.10 Å. At a charge of −1, with one unpaired electron and 95% of the atoms' spin on one Ti, it has 6 O at 2.06 to 2.11 Å, where Zr had 6 O at 2.10 Å. At a charge of +1, with one unpaired electron and 81% of the atoms' spin on one O, it has 6 O at 1.84 to 2.24 Å, where Zr had 6 O at 2.10 Å. At a charge of −2, with two unpaired electrons and 95% of the atoms' spin on one Ti, it has 6 O at 2.17 to 2.22 Å, where Zr had 6 O at 2.10 Å. At a charge of +2, it has 6 O at 1.83 to 2.10 Å, where Zr had 6 O at 2.10 Å, and lies 0.3 Å off the site, and one O atom has moved 1.1 Å off its site, and two O have formed a bond of 1.45 Å.", "With self-interaction taken out, the study in r²SCAN traps a hole 0.60 eV from the valence-band top, at a charge of +1. Methods can differ by half an eV or more on such a carrier, even on one structure.", "No figures are given for its capture of a hole at a charge of −1, since the runs don't settle how much energy the atoms then give to phonons.", "In the study in r²SCAN, the last hole at a charge of +2 is bound hardly more deeply, if at all, than one that traps itself in the perfect crystal, which gains 0.34 eV with its self-interaction avoided. So it may belong or pass to the host, and that charge may not be stable. In the study in r²SCAN, the last electron at a charge of −2 is bound hardly more deeply, if at all, than one that traps itself in the perfect crystal, which gains 0.37 eV with its self-interaction avoided. So it may belong or pass to the host, and that charge may not be stable.", "The functionals r²SCAN, HSE06 and DD-RSH-CAM agree that this defect can turn positive (a donor level) or negative (an acceptor level), but not on its charges: in r²SCAN and DD-RSH-CAM it is stable at a charge of +2, +1, 0, −1 and −2; in HSE06 at +2, 0, −1 and −2. A level counts here however deep it is, and needn't dope the crystal. Further charges may be stable in HSE06. Of the levels that can be compared, (+1/0) differs most: r²SCAN and DD-RSH-CAM put it 11% and 23% of the way up their gaps, and differ by 12% of the gap. Levels that aren't settled in r²SCAN are left out of this comparison, and the functionals may differ more on those. These results aren't independent: each hybrid starts from r²SCAN's structures and spins and tries no other charge, and r²SCAN takes HSE06's band edges.", "The remaining notes are on the crystal's structure and ground state.", "Another structure of this formula, one from the Materials Project in space group I4_1md, lies 15 meV per atom below the crystal."]}, "run_times": {"this_property": ["Our DFT code, r²SCAN DFPT permittivity and Born charges with their ground state (6 atoms, 128 k-points, further k-points of its own for the field's response): 17 s on 4 vCPUs (AMD EPYC).", "Our DFT code, RPA@r²SCAN dielectric matrix at one q-point with its ground state (6 atoms, 8 k-points, 685 empty bands, 150 eV screening cutoff): 9 s on 4 vCPUs (AMD EPYC).", "Our DFT code, DD-RSH-CAM single point (6 atoms, 64 k-points): 13 s on 16 vCPUs (AMD EPYC).", "Our DFT code, r²SCAN single point (6 atoms, 128 k-points): 6 s on 4 vCPUs (AMD EPYC).", "Our DFT code, HSE06 single point (6 atoms, 64 k-points): 6 s on 16 vCPUs (AMD EPYC).", "Our DFT code, r²SCAN single point with band energies (6 atoms, 216 k-points, bands at 4 k-points): 4 s on 4 vCPUs (AMD EPYC).", "Our DFT code, r²SCAN DFPT Γ-point phonons, permittivity and Born charges with their ground state (6 atoms, 128 k-points, further k-points of its own for the field's response): 28 s on 4 vCPUs (AMD EPYC).", "pydefect, finite-size charge corrections, 40 runs: 2 to 4 s each on 4 vCPUs, summing to 1.9 min.", "Our DFT code, DD-RSH-CAM single point of a supercell, 2 runs (72 atoms, 1 k-point): 3.2 to 16 min each on 4 vCPUs (Intel Xeon).", "Our DFT code, DD-RSH-CAM further relaxation of a supercell's atoms, 6 runs (72 atoms, 1 k-point, 3 steps): from 15 min to 2.7 h (spin-polarised) on 4 vCPUs (Intel Xeon), summing to 6.6 h.", "Its runs, timed or not, include those on the perfect crystal, and the semilocal search for the defect's structures."]}}